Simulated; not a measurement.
{"formula": "(NH4)2VF5", "space_group": "Pnma", "property": "a calculation that gave no result", "of": {"calculation": "magnetocrystalline anisotropy", "settings": {"functional": "r2SCAN", "self-consistent": false}}, "method": {"name": "magnetocrystalline anisotropy, for the crystal as relaxed in r²SCAN+U+rVV10 (U = 1 eV on V)", "program": "dft"}, "notes": ["The remaining notes are on the crystal's structure and ground state.", "In our tests on oxides, the gap in r²SCAN with a U missed measured ones by 0.5 eV on average, and was about as often too wide as too narrow.", "r²SCAN+U+rVV10 can choose the wrong magnetic order, or give one to a crystal that really has none."], "caution": "The crystal's structure or ground state is in some doubt; see the notes after the results.", "structure": {"cell": {"a": 6.166, "b": 7.502, "c": 11.095}, "sites": [["N", "4c", -0.0037, 0.25, 0.3654], ["N", "4c", 0.438, 0.25, 0.7984], ["H", "4c", 0.0661, 0.25, 0.642], ["H", "4c", 0.1594, 0.25, 0.3805], ["H", "4c", 0.2984, 0.25, 0.8491], ["H", "4c", 0.4686, 0.25, 0.2257], ["H", "8d", 0.0721, 0.6369, 0.5979], ["H", "8d", 0.0517, 0.637, 0.2461], ["V", "4a", 0, 0, 0], ["F", "4c", 0.1045, 0.25, 0.9723], ["F", "8d", 0.0936, 0.5467, 0.8388], ["F", "8d", 0.2184, 0.0567, 0.5599]], "relaxed_in": "r²SCAN+U+rVV10 (U = 1 eV on V)", "starting_structure": "a measured one from the Crystallography Open Database"}, "ground_state": {"method": "r²SCAN+U+rVV10", "program": "dft", "energy_above_hull_meV_per_atom": 0, "magnetic_order": "antiferromagnetic", "kind_of_order_is_decided_in_this_method": false}, "notes_on_the_results": {"notes": ["The anisotropy is not settled, since the spins' response to spin–orbit coupling comes out unstable. An unstable response may be the method's fault, or the calculated collinear order may be no minimum.", "The remaining notes are on the crystal's structure and ground state.", "The magnetic order is undecided, since the lowest states are too close to rank with confidence.", "The gap depends on the order: in r²SCAN+U+rVV10 and on the same k-points, another state, with a net moment of 1.0 μB per formula unit, has a gap that is 0.22 eV narrower."]}, "run_times": {"this_calculation": ["r²SCAN single point with force-theorem magnetic anisotropy, stopped by an error, 3 runs (64 atoms, 16 k-points, spin-polarised): 70 s to 2.6 min each on 16 vCPUs (AMD EPYC), summing to 5.0 min."]}}